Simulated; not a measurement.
{"formula": "La3CSb", "space_group": "Cmcm", "property": "Mössbauer parameters", "of": {"nucleus": "121Sb"}, "method": {"name": "r²SCAN+rVV10", "program": "dft", "known_error": "These runs use the DFT code's usual PAW data, as the ground state did."}, "notes": ["The parameters are for atoms at rest. Velocities are for the γ ray of 37.13 keV. The coupling is eQVzz, for the ground level's tabulated quadrupole moment Q of −543 mb (Stone, IAEA, INDC(NDS)-0833, 2021).", "The hyperfine field rests on the calculated magnetic order, leaves out its orbital and dipolar parts, and isn't given as a value. At Sb in Pd₂MnSb it was 15% too large (Phys. Rev. C 13, OSTI 7362589).", "Spin–orbit coupling is left out, which can move the gradients at and beside Sb. In our tests it moved some heavy elements' by next to nothing, and Bi's in Bi₂Se₃ by over half.", "The gradients are those of the magnetic state, whose order, uneven filling of the orbitals or slight distortion can give a site a gradient or an asymmetry that the structure's symmetry forbids.", "Where the asymmetry is near 1, the signs and Vzz's axis say little.", "The remaining notes are on the crystal's structure and ground state.", "r²SCAN+rVV10 can give a metal moments that are too large, or that the real one lacks, and can choose the wrong order."], "caution": "The crystal's structure or ground state is in some doubt; see the notes after the results.", "values": {"sites": {"Sb": {"isomer_shift_mm_per_s": 1.33, "quadrupole_coupling_mm_per_s": 2.6, "Vzz_1e21_V_per_m2": 5.94, "asymmetry": 0.99, "contact_hyperfine_field_T": null}}}, "structure": {"cell": {"a": 4.132, "b": 12.786, "c": 10.543}, "sites": [["La", "4c", 0, 0.0496, 0.25], ["La", "8f", 0, 0.3703, 0.0432], ["C", "4a", 0, 0, 0], ["Sb", "4c", 0, 0.7536, 0.25]], "relaxed_in": "r²SCAN+rVV10", "starting_structure": "a calculated one from the Alexandria database"}, "ground_state": {"method": "r²SCAN+rVV10", "program": "dft", "energy_above_hull_meV_per_atom": 47, "magnetic_order": "antiferromagnetic"}, "notes_on_the_results": {"notes": ["At Sb the asymmetry is so near 1 that the quadrupole coupling and Vzz have no sign.", "At Sb the calculation gives a contact hyperfine field of size 2.6 T.", "By Löwdin's projections in the DFT code, Sb's valence shell holds 1.52 s and 3.84 p electrons, of which the p orbital along the axis of Vzz holds 1.25 electrons, and the two across it 1.30 each on average. These counts move charge from anions to cations, so they compare only between sites with like neighbours, and to about 0.03 electron. In our tests an imbalance of under 0.2 electron followed the gradient poorly. In a few test crystals an s electron was worth about −19 mm/s of shift, and a p electron +1.", "The isomer shift is against InSb, from the density at the nucleus by a straight line that is fitted to the measured shifts of 16 sites. How well it ranks similar crystals hasn't been tested.", "The remaining notes are on the crystal's structure and ground state.", "The crystal lies 47 meV per atom above another structure of this formula, one from Alexandria in space group P6_3/mmc.", "Relaxing the crystal in its magnetic order failed or led to another order, so its structure is not its own minimum."]}, "run_times": {"this_property": ["r²SCAN+rVV10 single point with electric field gradients (20 atoms, 350 k-points, spin-polarised): 5.5 min on 16 vCPUs (Intel Xeon).", "r²SCAN+rVV10 single point with electric field gradients on a coarser k-mesh as a check (20 atoms, 160 k-points, spin-polarised): 1.9 min on 16 vCPUs (Intel Xeon).", "r²SCAN+rVV10 single point (20 atoms, 160 k-points, spin-polarised): 2.0 min on 16 vCPUs (Intel Xeon).", "Together these used 2.5 vCPU-hours."]}}